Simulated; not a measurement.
{"formula": "Cs3ZnH5", "space_group": "I4/mcm", "property": "doping limits", "method": {"name": "r²SCAN supercells of the charged native defects, at one k-point, corrected for their size, and set against HSE06's band edges", "program": "VASP 6.6.1, with our DFT code for the band edges and the permittivity, and pydefect 0.10.1 for the correction", "known_error": "Where two crystals' limits differed by 0.75 eV or more, the one with the lower value had reached the higher measured carrier density in 26 of 26 p-type pairs, mostly against three oxides, and 36 of 47 n-type ones, and in wide gaps the limits can be too hopeful by 0.7 eV or more."}, "notes": ["The limits are from vacancies of Cs, Zn and H; the vacancy of a whole ZnH₄ ion; interstitial Cs, Zn and H; the antisites Cs on H, Zn on H, Zn on Cs and H on Zn. Net charges are in brackets, with any spin. With its electrons paired, each is taken at its usual charges, or, if it has none, at growing charges of both signs, up to one that is too great for it, and beyond 4 only as far as its ions' full charges lead. Unpaired electrons are tried where one of those states has a level for them. A listed state needn't be the defect's stable one anywhere in the gap, and at a high charge may include carriers that the host traps beside it. No molecular ion was calculated as an interstitial. The supercell has 72 atoms, and its images lie 11.7 Å apart. There, at one mean-value k-point, away from Γ, VASP relaxed 58 defect structures with PBEsol, and then, with r²SCAN, each defect's best at each charge that it held. A relaxation stops, often at its first step in the second functional, once it is predicted to gain under 4 meV more in the first or 8 meV in the second, and that gain is counted. One that runs out of steps may have up to 50 meV left. The size correction (after Kumagai and Oba) uses a static permittivity of 8.0 to 8.6 by axis.", "A limit is the Fermi level at which the first of these native defects costs nothing, and says nothing of whether a dopant dissolves or is shallow.", "The remaining notes are on the crystal's structure and ground state.", "The gap in r²SCAN is typically 20 to 30% too narrow, by our tests."], "values": {"host_band_gap_eV": 3.71, "p_type_limit_above_valence_band_eV": 2.09, "n_type_limit_below_conduction_band_eV": 0.31, "growth_for_these_limits": "the one that needs the least gas"}, "structure": {"cell": {"a": 8.246, "c": 12.206}, "sites": [["Cs", "4a", 0, 0, 0.25], ["Cs", "8h", 0.1781, 0.6781, 0], ["Zn", "4b", 0, 0.5, 0.25], ["H", "4c", 0, 0, 0], ["H", "16l", 0.1149, 0.6149, 0.3297]], "relaxed_in": "r²SCAN", "starting_structure": "a calculated one from the Materials Project"}, "ground_state": {"method": "r²SCAN", "program": "our DFT code", "energy_above_hull_meV_per_atom": 0, "magnetic_order": "none"}, "notes_on_the_results": {"notes": ["Aligned by the mean electrostatic potential, HSE06's valence-band top lies 0.46 eV below r²SCAN's, and its conduction-band bottom 0.15 eV above r²SCAN's, whose gap is 3.10 eV with the supercell's settings. The chemical potentials are bounded by the crystal's competing phases, calculated in our DFT code with r²SCAN at 0 K, and by H₂ at 1000 K and 1 bar, with free energies from CODATA and the NIST-JANAF tables. Any lower form of its own formula is ignored.", "p-type limit: 2.09 eV, counted from the valence-band top into the gap. With the Fermi level there, the ZnH₄ vacancy (+, spin 1/2) costs nothing. This is with chemical potentials, counted from the elements at 0 K, of 0.00 eV for Cs, −0.31 eV for Zn and −0.52 eV for H, in equilibrium with elemental Cs and solid Cs₂ZnH₄ from the Materials Project. By these energies the crystal can't form from H₂ at 1000 K and 1 bar (−0.71 eV for H), so the growth that needs the least of that gas is taken, whether or not it is the best. For p-type doping it is usually the worst.", "In that growth, with the Fermi level at the valence-band top, the formation energies, in the order in which the donors would pin it, are −2.09 eV for the ZnH₄ vacancy (+, spin 1/2), −1.87 eV for the H vacancy (+), −3.61 eV for the ZnH₄ vacancy (2+), −2.16 eV for Cs on H (2+), −2.89 eV for the ZnH₄ vacancy (3+, spin 1/2), −1.78 eV for interstitial Zn (2+), −0.83 eV for interstitial Cs (+), −0.62 eV for interstitial H (+), −0.29 eV for Cs on H (+, spin 1/2), −0.28 eV for Zn on Cs (+), −0.31 eV for Zn on H (2+, spin 1/2), −0.33 eV for Zn on H (3+), −0.07 eV for Zn on H (+) and 0.68 eV for interstitial Zn (+, spin 1/2). Where a defect costs more at a greater charge, by these energies it never takes that charge with the Fermi level in the gap. Around the ZnH₄ vacancy (+, spin 1/2), its 8 nearest Cs (at first 3.69 to 4.13 Å away) move about 0.2 Å outwards, counted from where the ion's middle was.", "n-type limit: 0.31 eV, counted from the conduction-band bottom into the gap. With the Fermi level there, the Cs vacancy (−) costs nothing. This is in the same growth.", "In that growth, with the Fermi level at the conduction-band bottom, the formation energies, in the order in which the acceptors would pin it, are −0.31 eV for the Cs vacancy (−), −0.06 eV for the H vacancy (−), −0.01 eV for the Zn vacancy (2−), 0.32 eV for interstitial H (−), 2.67 eV for Zn on H (3−, spin 1), 1.90 eV for Zn on H (2−, spin 1/2), 1.13 eV for H on Zn (−), 1.60 eV for Zn on H (−) and 2.44 eV for the Zn vacancy (−, spin 1/2). Where a defect costs more at a greater charge, by these energies it never takes that charge with the Fermi level in the gap. For Cs on H (2−) and Cs on H (4−) there is only a rough estimate from PBEsol, by which each would pin the Fermi level later. Around the Cs vacancy (−), its 8 nearest H (at first 3.03 to 3.23 Å away) move about 0.15 Å outwards, and its 2 nearest Zn (at first 3.69 Å away) move about 0.15 Å outwards.", "HSE06 often falls short in a gap this wide. DD-RSH-CAM, a hybrid whose exact exchange follows the crystal's screening in r²SCAN, puts the band edges 5.1 eV apart, by our DFT code and without spin–orbit coupling. With its edges in place of HSE06's, the same defects would give a p-type limit of 2.95 eV and an n-type limit of 0.85 eV. In our tests on four oxides and nitrides, published n-type limits lay within about 0.2 eV of DD-RSH-CAM's, and three p-type ones between the two hybrids'.", "Cs on H (4+) and Cs on H (3+) are left out, since each doesn't hold that charge here, and takes electrons from the valence band or from distant atoms. Whether a defect holds a charge was tested only in PBEsol or r²SCAN, so a state that is left out might be held with the Fermi level between r²SCAN's band edge and HSE06's."]}, "run_times": {"this_property": ["Our DFT code, r²SCAN single point (18 atoms, 3×3×3 k-mesh): 7 s on 4 vCPUs (AMD EPYC).", "Our DFT code, HSE06 single point (18 atoms, 16 k-points): 36 s on 16 vCPUs (AMD EPYC).", "Our DFT code, r²SCAN single point with band energies (18 atoms, 75 k-points, bands at 4 k-points): 10 s on 4 vCPUs (AMD EPYC).", "Our DFT code, r²SCAN DFPT Γ-point phonons, permittivity and Born charges with their ground state (18 atoms, 3×3×3 k-mesh, further k-points of its own for the field's response): 28 s on 16 vCPUs (AMD EPYC).", "pydefect, finite-size charge corrections, 82 runs: 2 to 4 s each on 4 vCPUs, summing to 3.0 min.", "Our DFT code, r²SCAN DFPT permittivity and Born charges with their ground state (18 atoms, 3×3×3 k-mesh, further k-points of its own for the field's response): 13 s on 16 vCPUs (AMD EPYC).", "Our DFT code, RPA@r²SCAN dielectric matrix at one q-point with its ground state (18 atoms, 1 k-point, 1,731 empty bands, 150 eV screening cutoff): 29 s on 16 vCPUs (AMD EPYC).", "Our DFT code, DD-RSH-CAM single point (18 atoms, 16 k-points): 35 s on 16 vCPUs (AMD EPYC).", "Its runs, timed or not, include those on the perfect crystal, and any on an element, but not those behind its hull of competing phases."]}}